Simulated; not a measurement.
{"formula": "Ti3N", "space_group": "P6_322", "property": "electron–phonon coupling and superconductivity", "method": {"name": "Harmonic phonons and their coupling to the electrons by linear response in r²SCAN, without spin–orbit coupling, and then the isotropic Eliashberg equations, with an assumed μ* of 0.13, the conventional value (arXiv:cond-mat/9604124), which we take at the phonons' root mean square energy", "program": "dft", "known_error": "In our tests on 39 superconductors it gave 0.3 to 5.5 times the measured transition temperature, and typically 1.3 times, on 20 its λ was typically 1.5 times the value inferred from experiment, and a few metals that hardly superconduct, or don't, got transitions of up to 12 K."}, "notes": ["The mesh of phonons stands for a supercell 14 Å wide. The electrons' smearing of 0.4 eV, with which the phonons were calculated, can hide a weak charge-density wave. For the sums over the Fermi surface, the phonons and their coupling were interpolated onto a much denser mesh.", "A transition temperature of zero means that none was found down to 0.1 K."], "caution": "Some of these results are doubtful; see the notes after them.", "values": {"electron_phonon_coupling_lambda": 0.24, "lambda_by_the_element_that_moves": {"Ti": 0.22, "N": 0.03}, "three_lowest_branches_share_of_lambda_percent": 37, "most_strongly_coupled_share_of_the_zone_that_gives_half_of_lambda_percent": 18, "superconducting_temperature_K": 0.0, "superconducting_temperature_at_other_mu_star_K": {"0.10": 0, "0.16": 0}, "superconducting_temperature_anisotropic_K": 0.0, "sommerfeld_coefficient_with_phonon_enhancement_mJ_per_K2_per_mol_of_formula_units": 3.7, "states_of_both_spins_at_fermi_level_per_eV_per_atom": 0.32, "plasma_energy_eV": 1.9, "root_mean_square_fermi_speed_1e6_m_per_s": 0.24, "coupling_weighted_logarithmic_mean_phonon_energy_meV": 23, "coupling_weighted_root_mean_square_phonon_energy_meV": 30, "lambda_times_mean_square_phonon_energy_meV2": 230, "phonon_energy_below_which_half_of_lambda_lies_meV": 23, "highest_phonon_energy_meV": 73}, "structure": {"cell": {"a": 5.135, "c": 4.826}, "sites": [["Ti", "6g", 0.3466, 0, 0], ["N", "2c", "1/3", "2/3", 0.25]], "relaxed_in": "r²SCAN", "starting_structure": "a calculated one from the Alexandria database"}, "ground_state": {"method": "r²SCAN", "program": "dft", "energy_above_hull_meV_per_atom": 14, "magnetic_order": "none"}, "notes_on_the_results": {"notes": ["The density of states is averaged over much less than 0.1 eV, and a mean over that range differs from it.", "With an eighth of the points on the mesh for the Fermi surface, λ comes out 1% lower. The full mesh's density of states is within 3% of the converged one. The phonons' own mesh wasn't refined. The phonons were calculated directly at none of the wavevectors that would double the primitive cell, so an instability there could be missed."]}, "run_times": {"this_property": ["r²SCAN single point, 2 runs (8 atoms): 5 s (5×5×5 k-mesh) and 18 s (10×10×10 k-mesh) on 4 vCPUs.", "r²SCAN relaxation (8 atoms, 8×8×8 k-mesh, 3 steps): 10 s on 4 vCPUs (Intel Xeon 6975P-C).", "r²SCAN DFPT electron–phonon coupling with its ground state, Boltzmann resistivity and Eliashberg equations (8 atoms, 6×6×6 k-mesh, 3×3×3 q-mesh, 18×18×18 fine k- and q-mesh): 4.8 min on 60 vCPUs (Intel Xeon).", "Together these used 4.9 vCPU-hours."]}}